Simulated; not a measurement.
{"material": "amorphous B₀.₇Sc₀.₃O₀.₉₁N₀.₃₉ on 4H-SiC", "family": "amorphous insulators on GaN and silicon carbide", "design": {"channel": "4H-SiC", "host": "B", "guest": "Sc", "share": 0.3, "nitrogen": 0.3}, "what": "one cell of amorphous B₀.₇Sc₀.₃O₀.₉₁N₀.₃₉", "formula": "Sc17B39N22O51", "method": "Quenched from the melt with the learned potential PET-MAD, which also gave the vibrations, and relaxed with its cell in r²SCAN (our DFT code). The gap with vibrations is from one snapshot, so its difference from the gap at rest is noisy. A gap is at Γ. It passes over one filled level for every 20 anions, and up to as many empty ones that are spread over fewer than ten atoms. The optical permittivity is from r²SCAN in VASP.", "check_against_measurements": {"summary": "Barriers for holes were compared with 18 photoemission values from three groups, mostly of simple oxides on GaN. A change of insulator within one group's values was 0.63 eV off, against 1.03 eV for predicting no change, but among the metal oxides alone it was hardly better than predicting no change. Barriers for electrons failed the same check (1.6 eV off, no better than no change), and oxynitrides, the interface's own dipole and the other properties are unchecked.", "properties": {"barrier for holes": {"bar": "missed, with an error in a change of 0.63 eV, where 0.5 was allowed and predicting no change gives 1.03", "least_change_taken_as_resolved": "0.65 eV"}}, "failed": {"barrier for electrons": "an error in a change of 1.63 eV, against a bar of 0.50 and 1.60 for predicting no change"}}, "known_limit": "Against 12 measured cases on GaN and SiC, ten of this method's conduction edges were within about 0.8 eV, as often high as low. MgO's was about 3 eV too low, and that of an oxide of Al and Ti 1.5 eV too high. So a change in the barrier for electrons between insulators was no better than predicting none.", "caveats": ["By our own rule, a cell is partly crystallised if its cations' strongest Bragg peak is over half a perfect crystal's. Glassy ones have 0.15 to 0.4 of it, and some lie between.", "The hybrid's gaps of these glasses can miss those of real films by about 2 eV either way. Silica's is 9.9 eV against a measured 8.9 (Afanas'ev and Stesmans, 2000), and MgO's barriers on GaN are 2.3 eV for holes and 0.1 for electrons, against a measured 1.2 and 2.8 (Supardan and colleagues, 2019)."], "quench_ps": 14.4, "partly_crystallised": false, "density_g_cm3": 2.44, "optical_permittivity_zz": 3.158, "gap_ev": {"r2scan": 3.91, "hse06": 5.035, "dielectric_dependent_pbe0": 6.44, "dielectric_dependent_pbe0_with_vibrations": 5.876}, "cations": {"B": {"anions_around": 2.846, "median_bond_angstrom": 1.402}, "Sc": {"anions_around": 6.176, "median_bond_angstrom": 2.164}}, "largest_force_left_ev_angstrom": 0.021, "structure_from_learned_potential": {"lattice_angstrom": [[11.754, 0.0, 0.0], [0.0, 11.754, 0.0], [0.0, 0.0, 11.754]], "sites_fractional": [["O", 0.6515, 0.1003, 0.3468], ["O", 0.3956, 0.6148, 0.6011], ["O", 0.475, 0.9458, 0.1587], ["O", 0.8083, 0.8659, 0.4872], ["B", 0.2936, 0.988, 0.4043], ["O", 0.528, 0.2492, 0.356], ["O", 0.565, 0.1688, 0.1048], ["Sc", 0.5072, 0.2818, 0.987], ["O", 0.605, 0.8714, 0.0159], ["B", 0.3193, 0.51, 0.3624], ["Sc", 0.86, 0.4088, 0.595], ["Sc", 0.1614, 0.0192, 0.1906], ["Sc", 0.7656, 0.733, 0.5818], ["B", 0.1138, 0.8765, 0.3877], ["B", 0.3786, 0.8967, 0.713], ["B", 0.1053, 0.5293, 0.6749], ["N", 0.9015, 0.4246, 0.436], ["O", 0.313, 0.103, 0.1482], ["B", 0.269, 0.5008, 0.825], ["B", 0.9767, 0.8785, 0.0271], ["O", 0.0529, 0.1317, 0.5448], ["O", 0.0238, 0.9258, 0.1194], ["O", 0.6947, 0.675, 0.3165], ["N", 0.6801, 0.2392, 0.948], ["B", 0.9429, 0.9829, 0.8417], ["B", 0.2913, 0.3791, 0.2032], ["O", 0.1567, 0.7707, 0.378], ["Sc", 0.0523, 0.355, 0.0926], ["O", 0.7518, 0.7044, 0.1272], ["O", 0.2105, 0.3492, 0.1303], ["N", 0.1124, 0.6062, 0.58], ["B", 0.638, 0.6139, 0.3966], ["O", 0.2144, 0.2688, 0.5218], ["O", 0.523, 0.7071, 0.735], ["Sc", 0.37, 0.2572, 0.4483], ["B", 0.1337, 0.1999, 0.5362], ["O", 0.8526, 0.0333, 0.796], ["N", 0.9819, 0.7633, 0.9869], ["N", 0.5356, 0.429, 0.0915], ["O", 0.6414, 0.6407, 0.5101], ["B", 0.5761, 0.5233, 0.0449], ["B", 0.6289, 0.3922, 0.754], ["O", 0.9367, 0.2312, 0.0564], ["O", 0.9945, 0.8918, 0.4081], ["N", 0.3533, 0.885, 0.9931], ["O", 0.126, 0.8511, 0.6132], ["B", 0.6908, 0.739, 0.2198], ["O", 0.3011, 0.9715, 0.7469], ["B", 0.7128, 0.6893, 0.0174], ["N", 0.6176, 0.6152, 0.9921], ["N", 0.3281, 0.675, 0.0593], ["O", 0.3574, 0.0867, 0.3849], ["B", 0.5758, 0.8853, 0.1243], ["O", 0.9742, 0.4232, 0.2282], ["B", 0.093, 0.7161, 0.9771], ["O", 0.6011, 0.2798, 0.7304], ["O", 0.5992, 0.4809, 0.6838], ["B", 0.3703, 0.9043, 0.1119], ["O", 0.0342, 0.4242, 0.944], ["N", 0.93, 0.7087, 0.4995], ["B", 0.6113, 0.1889, 0.415], ["B", 0.4209, 0.6952, 0.6765], ["Sc", 0.4621, 0.1209, 0.2344], ["O", 0.2853, 0.8708, 0.188], ["N", 0.8293, 0.1353, 0.4541], ["O", 0.3606, 0.2013, 0.9736], ["B", 0.8944, 0.7006, 0.9243], ["B", 0.9373, 0.4244, 0.3313], ["O", 0.7354, 0.0559, 0.036], ["N", 0.692, 0.4274, 0.8523], ["B", 0.0302, 0.5347, 0.9305], ["Sc", 0.9812, 0.0725, 0.3919], ["O", 0.1833, 0.788, 0.954], ["Sc", 0.7491, 0.1775, 0.7829], ["N", 0.6476, 0.2142, 0.5271], ["Sc", 0.2437, 0.7256, 0.5296], ["Sc", 0.7206, 0.934, 0.9112], ["O", 0.8144, 0.5878, 0.698], ["B", 0.835, 0.2834, 0.0788], ["B", 0.0208, 0.653, 0.5322], ["B", 0.769, 0.0833, 0.3639], ["N", 0.4997, 0.9148, 0.708], ["O", 0.8321, 0.0241, 0.2844], ["O", 0.4693, 0.3102, 0.5765], ["N", 0.051, 0.947, 0.7968], ["Sc", 0.8919, 0.0743, 0.135], ["O", 0.9156, 0.9559, 0.9596], ["O", 0.1893, 0.0869, 0.9998], ["B", 0.9108, 0.8237, 0.4605], ["B", 0.5547, 0.2324, 0.62], ["O", 0.2826, 0.6111, 0.4016], ["B", 0.2957, 0.7797, 0.0016], ["B", 0.0871, 0.9025, 0.6982], ["O", 0.5763, 0.5162, 0.3745], ["N", 0.7765, 0.7302, 0.9185], ["O", 0.3636, 0.2953, 0.2501], ["Sc", 0.6695, 0.6042, 0.8171], ["N", 0.9409, 0.5981, 0.8679], ["Sc", 0.2208, 0.9612, 0.8913], ["N", 0.8209, 0.2528, 0.6428], ["O", 0.4451, 0.745, 0.3149], ["N", 0.1932, 0.5001, 0.7464], ["O", 0.634, 0.0449, 0.7925], ["O", 0.3725, 0.4327, 0.4324], ["O", 0.3419, 0.7827, 0.686], ["N", 0.349, 0.5073, 0.908], ["O", 0.9881, 0.4891, 0.6972], ["B", 0.4105, 0.8227, 0.3821], ["B", 0.5467, 0.0331, 0.7154], ["B", 0.2904, 0.1378, 0.0367], ["O", 0.5065, 0.1184, 0.6491], ["B", 0.6829, 0.1651, 0.0577], ["N", 0.3211, 0.4957, 0.2405], ["N", 0.3525, 0.887, 0.4532], ["O", 0.8049, 0.3847, 0.0267], ["O", 0.6303, 0.8382, 0.2168], ["O", 0.0337, 0.1219, 0.2355], ["N", 0.1738, 0.9826, 0.3728], ["O", 0.6874, 0.8128, 0.7194], ["O", 0.1114, 0.603, 0.9847], ["B", 0.7719, 0.1979, 0.5434], ["B", 0.7253, 0.3539, 0.9437], ["O", 0.7627, 0.2204, 0.146], ["Sc", 0.503, 0.4884, 0.5424], ["B", 0.339, 0.5858, 0.9889], ["Sc", 0.4959, 0.411, 0.2622], ["B", 0.9122, 0.5613, 0.7574], ["B", 0.5729, 0.8186, 0.7206], ["Sc", 0.2923, 0.693, 0.2434]]}, "structure_after_r2scan": {"lattice_angstrom": [[12.279, 0.488, 0.652], [0.488, 11.157, -0.14], [0.652, -0.14, 11.532]], "sites_fractional": [["O", 0.6875, 0.0882, 0.3408], ["O", 0.4037, 0.5855, 0.6252], ["O", 0.4602, 0.9407, 0.1473], ["O", 0.8164, 0.8131, 0.4396], ["B", 0.2748, 0.9918, 0.4091], ["O", 0.5228, 0.2068, 0.3646], ["O", 0.5419, 0.2081, 0.121], ["Sc", 0.4903, 0.3221, 0.9587], ["O", 0.5992, 0.8621, 0.0005], ["B", 0.3341, 0.5125, 0.3717], ["Sc", 0.888, 0.3902, 0.5951], ["Sc", 0.1664, 0.0255, 0.1745], ["Sc", 0.7761, 0.674, 0.5343], ["B", 0.1076, 0.8816, 0.4067], ["B", 0.3853, 0.8954, 0.7208], ["B", 0.126, 0.5081, 0.6927], ["N", 0.8534, 0.5015, 0.4587], ["O", 0.3079, 0.1084, 0.1393], ["B", 0.2809, 0.4645, 0.828], ["B", 0.001, 0.8857, 0.0069], ["O", 0.0191, 0.2633, 0.4943], ["O", 0.0785, 0.9282, 0.0657], ["O", 0.6895, 0.6486, 0.2754], ["N", 0.6585, 0.2411, 0.9463], ["B", 0.9354, 0.0063, 0.863], ["B", 0.2809, 0.3801, 0.2232], ["O", 0.1555, 0.7682, 0.3919], ["Sc", 0.0513, 0.3137, 0.1335], ["O", 0.7762, 0.7357, 0.1128], ["O", 0.199, 0.3466, 0.1667], ["N", 0.1234, 0.6158, 0.6253], ["B", 0.6367, 0.589, 0.3639], ["O", 0.2105, 0.3198, 0.5073], ["O", 0.5156, 0.6861, 0.7506], ["Sc", 0.373, 0.2577, 0.4643], ["B", 0.1166, 0.2899, 0.4991], ["O", 0.8431, 0.0422, 0.8184], ["N", 0.0025, 0.7681, 0.9553], ["N", 0.5267, 0.4585, 0.084], ["O", 0.6258, 0.6311, 0.4768], ["B", 0.5892, 0.5451, 0.0486], ["B", 0.6261, 0.3925, 0.7386], ["O", 0.9119, 0.2323, 0.0737], ["O", 0.9917, 0.9009, 0.4319], ["N", 0.331, 0.8846, 0.997], ["O", 0.135, 0.8788, 0.6221], ["B", 0.6931, 0.7413, 0.2035], ["O", 0.3069, 0.9812, 0.7574], ["B", 0.7415, 0.7004, 0.0084], ["N", 0.6545, 0.6241, 0.9993], ["N", 0.3194, 0.6651, 0.0544], ["O", 0.3331, 0.0924, 0.3889], ["B", 0.5639, 0.8778, 0.1135], ["O", 0.9482, 0.4164, 0.2587], ["B", 0.1111, 0.7056, 0.9485], ["O", 0.578, 0.2815, 0.7365], ["O", 0.6273, 0.4716, 0.6519], ["B", 0.36, 0.9021, 0.1118], ["O", 0.0372, 0.408, 0.9914], ["N", 0.9443, 0.7319, 0.5602], ["B", 0.6167, 0.1662, 0.4145], ["B", 0.4237, 0.6764, 0.6919], ["Sc", 0.4353, 0.1192, 0.2302], ["O", 0.2831, 0.8766, 0.2017], ["N", 0.8351, 0.1335, 0.4586], ["O", 0.3667, 0.2209, 0.9715], ["B", 0.9172, 0.6999, 0.9106], ["B", 0.9003, 0.461, 0.355], ["O", 0.7002, 0.0567, 0.052], ["N", 0.6649, 0.4296, 0.8446], ["B", 0.041, 0.5154, 0.9487], ["Sc", 0.9946, 0.0949, 0.3868], ["O", 0.2018, 0.7695, 0.9174], ["Sc", 0.725, 0.1732, 0.7768], ["N", 0.6416, 0.205, 0.5273], ["Sc", 0.2502, 0.7347, 0.5508], ["Sc", 0.7192, 0.9304, 0.9086], ["O", 0.8406, 0.5388, 0.7186], ["B", 0.8137, 0.2967, 0.071], ["B", 0.0329, 0.6726, 0.59], ["B", 0.7954, 0.0755, 0.365], ["N", 0.5039, 0.8996, 0.7096], ["O", 0.8729, 0.0224, 0.2786], ["O", 0.4602, 0.3078, 0.587], ["N", 0.0468, 0.9888, 0.8119], ["Sc", 0.8371, 0.0831, 0.1287], ["O", 0.9127, 0.9701, 0.9828], ["O", 0.1919, 0.1278, 0.0006], ["B", 0.9173, 0.8172, 0.4737], ["B", 0.5445, 0.2264, 0.6257], ["O", 0.313, 0.6215, 0.4268], ["B", 0.29, 0.7706, 0.9901], ["B", 0.0876, 0.9356, 0.7102], ["O", 0.5991, 0.4784, 0.3452], ["N", 0.8026, 0.7405, 0.9016], ["O", 0.3649, 0.2938, 0.2534], ["Sc", 0.6915, 0.6088, 0.812], ["N", 0.9582, 0.5749, 0.8778], ["Sc", 0.2086, 0.9745, 0.902], ["N", 0.7969, 0.2593, 0.6425], ["O", 0.441, 0.7368, 0.2931], ["N", 0.2094, 0.462, 0.7547], ["O", 0.6394, 0.0228, 0.7766], ["O", 0.405, 0.4285, 0.4173], ["O", 0.3503, 0.7797, 0.6926], ["N", 0.357, 0.474, 0.907], ["O", 0.0198, 0.4508, 0.7006], ["B", 0.4035, 0.8162, 0.3706], ["B", 0.5501, 0.0163, 0.7135], ["B", 0.2915, 0.1622, 0.0332], ["O", 0.5052, 0.1093, 0.657], ["B", 0.6523, 0.1824, 0.0616], ["N", 0.2932, 0.5012, 0.2623], ["N", 0.3373, 0.8838, 0.4492], ["O", 0.7882, 0.3846, 0.9962], ["O", 0.6154, 0.8376, 0.2071], ["O", 0.0546, 0.1545, 0.2343], ["N", 0.1591, 0.9931, 0.3891], ["O", 0.6811, 0.7601, 0.6919], ["O", 0.1234, 0.5889, 0.974], ["B", 0.759, 0.1999, 0.5436], ["B", 0.7026, 0.356, 0.9328], ["O", 0.7295, 0.2451, 0.1402], ["Sc", 0.5228, 0.4782, 0.5296], ["B", 0.3385, 0.5644, 0.9882], ["Sc", 0.5159, 0.3732, 0.2423], ["B", 0.9356, 0.5228, 0.771], ["B", 0.5708, 0.7884, 0.7138], ["Sc", 0.2822, 0.6927, 0.2576]]}, "run_times": ["r²SCAN and HSE06 on the channel's crystal in our DFT code (8 atoms): 8 s on 16 vCPUs (Intel Xeon).", "melt, quench and vibrations of the glass with PET-MAD, 6 runs (129 atoms): 2,625 to 3,085 s each on 4 vCPUs (AMD EPYC).", "r²SCAN relaxation of the glass in our DFT code, 6 runs (129 atoms): 164 to 560 s each on 16 vCPUs (AMD EPYC, Intel Xeon).", "levels of the glass in our DFT code, once with HSE06 and twice with dielectric-dependent PBE0, 6 runs (129 atoms): 253 to 499 s each on 16 vCPUs (AMD EPYC).", "melt and quench of the insulator on the channel with PET-MAD, 10 runs (303 atoms): 609 to 1,856 s each on 16 vCPUs (AMD EPYC, Intel Xeon).", "r²SCAN relaxation of the stack in our DFT code, 10 runs (399 atoms): 213 to 675 s each on 16 vCPUs (Intel Xeon)."]}